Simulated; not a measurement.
{"material": "amorphous SiO₂/largely crystalline HfO₂ with an oxide layer of 75% Mg and 25% Ge", "family": "dipole layers between amorphous silica and largely crystalline hafnia", "design": {"dopant": "Ge", "codopant": "Mg", "share": 75}, "added_cations_1e14_per_cm2": {"Ge": 1.81, "Mg": 5.44}, "method": "Learned potentials made this structure. NEP89 quenched the two films, and PET-MAD relaxed them, and then, with every mass set to 25 u, melted the middle of the stack at 5000 K, held it at 3200 K for 4.5 ps, cooled it to 1400 K in 9 ps and then to 100 K, and relaxed it. r²SCAN at 500 eV (PAW, Γ point, dipole correction) then relaxed it for up to 12 steps, towards 0.12 eV/Å. Atoms tagged 0 stayed where the potentials put them, and those tagged 2 moved as one body. The undoped stacks' and crystalline oxides' values were calculated beforehand in the DFT code, with the same PAW files. A threshold shift is the vacuum step of a blank, which is the same stack with a layer of HfO₂, less this stack's.", "check_against_measurements": "This method missed its check: for six elements, differences between mean shifts were 0.32 V off, where 0.25 was allowed and predicting no change gives 0.44. That supports a large change's direction, and not its size. The other quantities are unchecked. No measured shift was compared for Ge.", "limits": "There is no silicon channel, gate metal or fixed charge, and the layer was put at the interface by hand. The potentials have no explicit long-range electrostatics. PET-MAD's energies favour large dipoles more than r²SCAN's do, so it probably exaggerates differences between layers. The slab's free faces can set its gap. The melt's height is fixed by an assumed volume for each oxide, which the added thickness mostly repeats.", "note": "This is one small glass. Its step scatters from glass to glass by 0.6 to 1.2 V, depending on the layer, so only the mean of many is a prediction. A state's shares are as the DFT code divides it among the atoms, and another division would give other shares.", "zero_of_the_shifts": "The blank only adds HfO₂ to HfO₂, which should shift nothing, yet its vacuum step lies 0.26 ± 0.05 V from that of the stack with no layer, for an unknown cause. So the zero of these shifts is unsure by about that much, and those from the blank were mostly more negative than the measured ones.", "threshold_shift_of_all_cells_V": {"mean": -0.305, "standard_error": 0.086, "cells": 127, "mean_from_the_stack_with_no_layer": -0.042}, "r2SCAN": {"vacuum_step_hafnia_less_silica_eV": -1.531, "slab_gap_eV": 3.99, "highest_filled_state_shares": {"O": 0.92, "Si": 0.0, "Hf": 0.05, "Mg": 0.03, "Ge": 0.0}, "lowest_empty_state_shares": {"O": 0.44, "Si": 0.01, "Hf": 0.5, "Mg": 0.02, "Ge": 0.03}, "threshold_shift_V": 0.006, "largest_force_left_eV_per_angstrom": 1.429, "dopants": {"Ge": {"effective_coordination_number": 3.85, "oxygen_bond_angstrom": 1.749, "share_of_its_oxygens_on_Si": 0.5, "share_of_its_oxygens_on_Hf": 0.38}, "Mg": {"effective_coordination_number": 4.28, "oxygen_bond_angstrom": 2.041, "share_of_its_oxygens_on_Si": 0.6, "share_of_its_oxygens_on_Hf": 0.45}}, "Si_O_Si_bridges": 42, "oxygens_on_one_Si": 12, "O_O_bonds": 0}, "structure_from_the_learned_potentials": {"cell_angstrom": [10.5, 10.5, 28.0], "elements": "O Si Si O O O Si O O O O Si O Si Si O Si Si O O O Si Si O O O O O O O O O Si O O O Si Si O O O Si O O O O Si O Si O Si O O O O Si O O Si Si O O Si Si O O Si O Si O O O Hf O O Hf O O Hf O O O Hf Hf Hf O O Hf O O Hf O O Hf O O O Hf O O O O O O Hf Hf O O O O O O O O O O O Hf Hf O O O O O O Hf Hf O O Hf O O Hf Hf Hf O O O O Hf O Hf Hf Hf Mg Ge O Mg O Mg Mg O Ge O O Mg Mg O O O O O", "tags": "110111100111101011111011101101111001010000000011000001100111110010010000122122112221122122111222111111122111211212221221112122122211222221111221111111111111111111", "positions_angstrom": [[1.613, 2.534, 9.357], [1.638, 7.971, 9.237], [0.545, 3.571, 8.676], [0.656, 2.605, 11.835], [10.112, 3.981, 9.955], [8.405, 2.664, 11.551], [4.597, 2.056, 11.658], [4.433, 6.752, 5.089], [5.133, 9.379, 5.585], [8.913, 9.238, 10.294], [4.844, 5.481, 9.306], [9.335, 7.704, 10.598], [5.905, 5.353, 14.329], [8.955, 9.348, 6.726], [5.508, 8.774, 11.432], [5.259, 4.156, 5.145], [7.121, 4.351, 14.317], [5.627, 8.68, 15.4], [1.631, 9.124, 12.908], [4.96, 1.222, 10.279], [7.576, 4.677, 12.68], [8.358, 6.497, 7.98], [2.565, 9.603, 11.658], [5.831, 3.068, 11.932], [3.304, 2.987, 11.289], [4.256, 7.725, 7.527], [8.62, 6.658, 9.576], [9.116, 7.433, 12.195], [6.817, 6.023, 7.903], [4.373, 1.344, 13.052], [4.078, 9.218, 12.08], [6.623, 9.839, 12.08], [5.809, 0.218, 9.327], [9.848, 2.943, 7.702], [9.446, 10.3, 7.94], [5.925, 7.302, 11.765], [4.066, 5.213, 5.523], [1.965, 2.179, 10.928], [5.896, 3.523, 7.556], [5.955, 1.586, 5.63], [10.474, 4.151, 5.413], [6.244, 3.152, 6.01], [1.408, 8.662, 7.763], [2.59, 8.597, 5.522], [10.284, 9.016, 5.8], [8.441, 7.936, 7.3], [7.182, 3.705, 11.408], [9.851, 1.216, 10.075], [6.064, 0.06, 6.244], [7.864, 3.404, 5.823], [1.165, 8.214, 6.23], [2.559, 4.74, 5.076], [1.379, 4.453, 7.579], [7.373, 0.661, 9.392], [2.254, 0.652, 11.314], [1.242, 4.994, 6.027], [0.971, 6.608, 6.059], [2.483, 6.599, 9.067], [9.843, 2.628, 10.876], [8.884, 0.102, 9.43], [5.569, 9.203, 9.859], [7.032, 4.215, 9.886], [9.262, 3.897, 6.488], [3.867, 6.323, 8.316], [2.423, 8.98, 10.176], [5.434, 0.229, 7.744], [4.122, 8.143, 5.928], [0.379, 7.536, 10.14], [6.134, 4.733, 8.617], [9.126, 5.378, 7.129], [7.634, 10.082, 6.087], [3.843, 5.244, 7.122], [3.964, 2.444, 17.755], [5.628, 7.747, 21.108], [5.627, 10.471, 20.914], [0.351, 2.523, 17.677], [9.127, 7.747, 21.106], [7.379, 5.261, 22.869], [0.594, 7.854, 16.739], [0.452, 3.919, 19.052], [9.13, 10.47, 20.915], [0.377, 2.82, 22.919], [9.127, 3.968, 22.496], [9.256, 5.26, 18.84], [7.373, 2.251, 17.256], [3.876, 5.262, 22.869], [9.126, 2.496, 21.106], [3.823, 7.684, 17.417], [3.877, 8.07, 22.921], [7.377, 2.819, 22.924], [9.083, 10.321, 18.828], [0.295, 1.126, 19.266], [1.239, 1.276, 14.838], [9.129, 9.217, 22.498], [0.378, 8.069, 22.92], [0.378, 0.012, 22.871], [0.212, 9.15, 18.317], [2.112, 5.154, 18.772], [8.551, 0.223, 13.986], [8.818, 3.557, 17.796], [7.369, 5.988, 19.158], [5.676, 1.023, 17.236], [3.957, 2.454, 15.739], [0.376, 5.262, 22.869], [2.128, 3.967, 22.496], [2.176, 3.116, 15.117], [3.831, 6.512, 19.252], [5.649, 8.762, 17.027], [7.377, 0.01, 22.871], [3.937, 1.082, 19.269], [5.777, 10.226, 14.806], [9.129, 5.221, 20.912], [3.801, 3.972, 19.082], [2.128, 10.47, 20.914], [5.628, 5.221, 20.913], [5.628, 2.496, 21.108], [7.497, 9.2, 18.838], [5.628, 3.968, 22.496], [7.377, 6.632, 21.395], [0.156, 9.116, 15.249], [5.941, 3.491, 17.846], [0.416, 6.415, 19.325], [2.128, 2.496, 21.106], [7.464, 1.266, 19.138], [3.878, 2.82, 22.922], [3.877, 1.381, 21.397], [5.481, 5.222, 18.739], [7.378, 8.069, 22.923], [2.127, 5.221, 20.913], [2.128, 9.217, 22.497], [4.857, 5.959, 16.994], [3.889, 9.13, 18.877], [0.377, 6.631, 21.395], [5.628, 9.218, 22.498], [0.376, 1.381, 21.396], [2.127, 7.748, 21.104], [3.877, 0.011, 22.872], [2.101, 6.54, 17.207], [9.722, 6.209, 17.068], [2.123, 10.242, 18.714], [2.092, 1.275, 17.51], [7.377, 1.382, 21.397], [3.877, 6.632, 21.395], [5.726, 10.152, 18.732], [0.072, 8.007, 13.48], [7.185, 9.824, 13.686], [8.362, 5.179, 14.96], [7.198, 6.677, 12.995], [6.954, 8.16, 14.495], [5.32, 1.668, 14.653], [4.205, 5.797, 14.98], [0.122, 3.659, 15.733], [9.973, 5.277, 15.544], [2.341, 9.091, 16.804], [2.757, 4.716, 14.33], [1.977, 9.951, 14.763], [9.97, 0.494, 15.172], [2.168, 3.674, 17.184], [9.234, 1.038, 17.032], [4.259, 7.845, 15.188], [0.362, 6.593, 14.851], [6.967, 2.885, 15.065]]}, "structure_after_r2SCAN": {"cell_angstrom": [10.5, 10.5, 28.0], "elements": "O Si Si O O O Si O O O O Si O Si Si O Si Si O O O Si Si O O O O O O O O O Si O O O Si Si O O O Si O O O O Si O Si O Si O O O O Si O O Si Si O O Si Si O O Si O Si O O O Hf O O Hf O O Hf O O O Hf Hf Hf O O Hf O O Hf O O Hf O O O Hf O O O O O O Hf Hf O O O O O O O O O O O Hf Hf O O O O O O Hf Hf O O Hf O O Hf Hf Hf O O O O Hf O Hf Hf Hf Mg Ge O Mg O Mg Mg O Ge O O Mg Mg O O O O O", "tags": "110111100111101011111011101101111001010000000011000001100111110010010000122122112221122122111222111111122111211212221221112122122211222221111221111111111111111111", "positions_angstrom": [[1.727, 2.651, 9.31], [1.735, 8.0, 9.205], [0.545, 3.571, 8.676], [0.792, 2.517, 11.778], [10.144, 3.948, 9.985], [8.492, 2.655, 11.616], [4.638, 2.0, 11.737], [4.433, 6.752, 5.089], [5.133, 9.379, 5.585], [8.768, 9.293, 10.192], [4.858, 5.505, 9.311], [9.396, 7.837, 10.536], [6.454, 5.807, 14.322], [8.955, 9.348, 6.726], [5.804, 8.974, 11.408], [5.259, 4.156, 5.145], [7.609, 4.764, 14.146], [6.293, 9.33, 15.159], [1.888, 9.577, 12.696], [5.092, 1.299, 10.32], [7.675, 4.813, 12.477], [8.358, 6.497, 7.98], [2.854, 9.724, 11.43], [5.982, 2.89, 12.183], [3.427, 3.06, 11.379], [4.256, 7.725, 7.527], [8.743, 6.682, 9.56], [9.298, 7.738, 12.145], [6.817, 6.023, 7.903], [4.282, 1.332, 13.171], [4.343, 9.401, 11.964], [6.84, 10.181, 11.946], [5.906, 0.324, 9.29], [9.848, 2.943, 7.702], [9.446, 10.3, 7.94], [6.272, 7.554, 11.846], [4.066, 5.213, 5.523], [2.117, 2.259, 10.835], [5.896, 3.523, 7.556], [5.955, 1.586, 5.63], [10.474, 4.151, 5.413], [6.244, 3.152, 6.01], [1.408, 8.662, 7.763], [2.59, 8.597, 5.522], [10.284, 9.016, 5.8], [8.441, 7.936, 7.3], [7.229, 3.665, 11.444], [9.914, 1.206, 10.062], [6.064, 0.06, 6.244], [7.864, 3.404, 5.823], [1.165, 8.214, 6.23], [2.559, 4.74, 5.076], [1.379, 4.453, 7.579], [7.432, 0.884, 9.276], [2.592, 0.734, 10.886], [1.242, 4.994, 6.027], [0.971, 6.608, 6.059], [2.443, 6.549, 9.022], [9.922, 2.588, 10.9], [8.878, 0.178, 9.383], [5.82, 9.298, 9.813], [6.923, 4.085, 9.919], [9.262, 3.897, 6.488], [3.867, 6.323, 8.316], [2.746, 8.886, 10.063], [5.434, 0.229, 7.744], [4.122, 8.143, 5.928], [0.45, 7.816, 10.127], [6.134, 4.733, 8.617], [9.126, 5.378, 7.129], [7.634, 10.082, 6.087], [3.843, 5.244, 7.122], [4.546, 3.174, 17.368], [6.202, 8.492, 20.734], [6.201, 11.215, 20.541], [0.924, 3.236, 17.262], [9.702, 8.491, 20.733], [7.954, 6.005, 22.495], [1.168, 8.568, 16.462], [1.035, 4.648, 18.625], [9.704, 11.215, 20.541], [0.951, 3.565, 22.545], [9.702, 4.712, 22.122], [9.819, 5.963, 18.462], [7.927, 2.921, 16.956], [4.451, 6.006, 22.496], [9.7, 3.241, 20.733], [4.386, 8.428, 17.108], [4.451, 8.814, 22.548], [7.951, 3.564, 22.551], [9.679, 11.035, 18.463], [0.85, 1.885, 18.886], [1.726, 2.057, 14.528], [9.703, 9.962, 22.124], [0.952, 8.814, 22.547], [0.952, 0.756, 22.498], [0.797, 9.87, 18.052], [2.693, 5.871, 18.385], [9.469, 0.17, 13.35], [9.368, 4.246, 17.441], [7.942, 6.709, 18.801], [6.198, 1.714, 16.886], [4.548, 3.179, 15.318], [0.951, 6.006, 22.496], [2.702, 4.712, 22.122], [2.738, 3.866, 14.762], [4.396, 7.244, 18.898], [6.246, 9.465, 16.763], [7.952, 0.754, 22.498], [4.504, 1.838, 18.909], [6.702, 10.846, 14.53], [9.703, 5.965, 20.538], [4.383, 4.7, 18.705], [2.702, 11.214, 20.541], [6.202, 5.966, 20.54], [6.202, 3.241, 20.735], [8.087, 9.937, 18.49], [6.202, 4.712, 22.122], [7.951, 7.377, 21.022], [0.75, 9.903, 15.109], [6.511, 4.22, 17.457], [0.98, 7.148, 18.918], [2.702, 3.24, 20.733], [8.01, 1.982, 18.807], [4.452, 3.565, 22.548], [4.451, 2.125, 21.024], [6.06, 5.948, 18.359], [7.952, 8.813, 22.55], [2.701, 5.965, 20.539], [2.702, 9.961, 22.123], [5.42, 6.711, 16.654], [4.48, 9.867, 18.584], [0.951, 7.376, 21.021], [6.203, 9.962, 22.124], [0.95, 2.126, 21.023], [2.701, 8.492, 20.731], [4.452, 0.756, 22.499], [2.695, 7.23, 16.811], [10.175, 6.91, 16.686], [2.706, 10.98, 18.353], [2.676, 2.008, 17.14], [7.951, 2.126, 21.024], [4.451, 7.377, 21.022], [6.297, 10.874, 18.412], [0.162, 8.881, 13.344], [7.888, 10.13, 13.313], [8.922, 5.693, 14.424], [7.64, 7.008, 13.015], [7.571, 8.617, 14.33], [5.802, 2.123, 14.324], [4.732, 6.545, 14.626], [0.695, 4.441, 15.394], [10.456, 6.01, 15.156], [2.921, 9.799, 16.563], [3.316, 5.437, 13.92], [2.648, 10.807, 14.199], [10.505, 1.167, 14.77], [2.778, 4.401, 16.796], [9.759, 1.714, 16.635], [4.879, 8.611, 14.875], [0.788, 7.377, 14.518], [7.584, 3.291, 14.835]]}, "run_times": ["melt and quench of 2 cells with the learned potential PET-MAD, 64 runs (162 atoms): 1,965 to 5,062 s each on 4 vCPUs (AMD EPYC, Intel Xeon).", "r²SCAN relaxation, 128 runs (162 atoms): 95 to 1,274 s each on 16 vCPUs (AMD EPYC, Intel Xeon).", "HSE06 single point, 3 runs (162 atoms): 422 to 584 s each on 16 vCPUs (AMD EPYC)."]}